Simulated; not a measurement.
{"step": "CHCHCCHC* → CHCHCCC* + H*", "face": "CoSi₂(110)", "about": "Part of a network of reactions for the thermal atomic layer deposition of CoSi2 on itself. The slab was cut from the crystal at rev-vdW-DF2's lattice (a = 5.349 Å), and is 7.6 Å thick, with its lowest 60% of atoms held and Co and Si outermost. In rev-vdW-DF2 its surface energy is 16% above that of the lowest face that was tried, (111), at chemical potentials midway between those of the film's equilibria with its two neighbouring solids. In rev-vdW-DF2's tests of this slab with Cl, CO and an adatom, a finer k-mesh than the energies' moved an energy of adsorption by up to 0.03 eV (1.8%), a wider cell (where the site was the same) by 0.02 eV (1.3%), and more held layers by 0.03 eV (1.8%), where the percentages are of those energies' mean size.", "method": "Plane-wave PAW DFT in our DFT code. rev-vdW-DF2 made the structures and vibrations, from starts that learned potentials proposed, and r²SCAN+rVV10, optB88-vdW and RPBE are single points on those structures. optB88-vdW is close kin to rev-vdW-DF2, so their agreement shows little, and RPBE has no dispersion, so it binds large fragments too weakly. A star marks what is adsorbed. Each fragment is alone in its cell on a clean face, where a film that grows is crowded and rough. Energies are electronic, with no zero-point energy unless they say so. The slab is Co30Si60, with its lowest 54 atoms held, in a cell of 1.21 nm² by 22.5 Å, with a dipole correction. Its k-mesh is 2×2 shifted for structures and 3×3 shifted for energies, which are extrapolated from a Gaussian smearing of 0.2 eV. Each energy had a search for lower electronic states. rev-vdW-DF2's also tested for a magnet, and the other methods have spin only where it found one. Wavenumbers are with the slab held still, so by the reduced mass the stretch of a bond to one of its atoms is too low, by up to about half where that atom is much the lighter. Reactants and products are each at their lowest found, and apart, from runs that aren't among those timed here. Atoms count as bonded within 1.22 times the sum of their covalent radii plus 0.1 Å, and hollows of different stacking aren't told apart.", "search": "The learned potential PET-MAD began 18 scans and 40 guesses with the bonds half made, and refined the lowest, which it also tried at 24 other places. Another learned potential climbed from 32 copies of the lowest tops. DFT tried 1 of the lowest paths, and a lower one may exist. Moves between sites and conformers are taken to be faster than the step. One calculator jumped between all these structures, which is the likely cause of any warning on its trajectory's energy.", "known_errors": ["Against 15 barriers of small molecules on Ru, Rh, Ir and NiAl, derived from measurements (three are those of functionals that match molecular beams, one of them RPBE), the mean absolute error was 0.41 eV (46% of the mean size) in rev-vdW-DF2, 0.50 (55%) in r²SCAN+rVV10, 0.35 (39%) in optB88-vdW and 0.16 (18%) in RPBE. On average rev-vdW-DF2 put the 7 from the gas 0.56 eV (77%) too low, the 5 splittings on the surface 0.29 eV (31%) too low and the 3 recombinations 0.28 eV (22%) too high. In rev-vdW-DF2, 29 differences between them of over 0.2 eV (0.87 on average) were 58% off, and 86% had the right sign. So rev-vdW-DF2 missed our pass mark (0.2 eV and 25%, with differences under 50% off and 85% right in sign). RPBE met it. Trends between faces are barely tested. No measured case had a halogen, a precursor or a large ligand, or was on Mo or a silicide.", "A random 162 steps were searched again on PET-MAD alone, about three times as hard and from another seed. In rev-vdW-DF2 its top was over 0.1 eV lower (about 14% of a typical barrier) in 24, and that much higher in 11. Only 10 of the lower ones were converged saddles that lead to the products, and those were at most 0.5 eV lower.", "As a test of the program alone, VASP made r²SCAN+rVV10 single points on the same structures for 1099 steps of smaller fragments without spin. Its barriers differed from our DFT code's by a mean 0.004 eV (0.6% of their mean size), and by at most 0.03."], "outcome": "The top is a saddle that was converged on DFT's forces, with a negative curvature along its mode. DFT relaxations from its two sides gave the structures before and after it. Those could stop at 0.05 eV/Å, so either may be a shelf and no true minimum.", "top_above_the_reactants_eV": {"rev-vdW-DF2": 1.1, "r²SCAN+rVV10": 1.07, "optB88-vdW": 1.16, "RPBE": 1.19, "range": "0.12 eV, 11% of their mean size (0.09 eV without RPBE)"}, "reaction_energy_eV": {"rev-vdW-DF2": 0.55, "r²SCAN+rVV10": 0.42, "optB88-vdW": 0.56, "RPBE": 0.56, "range": "0.14 eV, 27% of their mean size (0.14 eV without RPBE)", "signs": "agree"}, "rates": {"about": "By transition-state theory, at kT/h over the highest in free energy of the top and the two sides, with no tunnelling, diffusion or count of equivalent paths. Where two fragments meet, a constant is per site, and is to be multiplied by both coverages. The adsorbate's atoms vibrate harmonically on a rigid slab, with imaginary modes and those under 50 cm⁻¹ raised to that, which understates the entropy of what is loosely bound.", "°C": [200, 300, 400], "forward": {"rev-vdW-DF2_zero_point_change_to_the_top_eV": -0.16, "rev-vdW-DF2_prefactor_over_the_top_at_300_°C_per_s": "1.0e+13", "log10_rate_constant_per_s": {"rev-vdW-DF2": [2.9, 4.8, 6.0], "r²SCAN+rVV10": [3.2, 5.0, 6.2], "optB88-vdW": [2.4, 4.3, 5.6], "RPBE": [1.9, 3.9, 5.3], "range": [1.3, 1.1, 0.9], "range_without_RPBE": [0.8, 0.7, 0.6]}}, "backward": {"rev-vdW-DF2_zero_point_change_to_the_top_eV": -0.04, "rev-vdW-DF2_prefactor_over_the_top_at_300_°C_per_s": "4.8e+12", "log10_rate_constant_per_s": {"rev-vdW-DF2": [7.2, 8.2, 8.9], "r²SCAN+rVV10": [6.2, 7.4, 8.2], "optB88-vdW": [6.8, 7.8, 8.6], "RPBE": [6.4, 7.5, 8.3], "range": [1.0, 0.8, 0.7], "range_without_RPBE": [1.0, 0.8, 0.7]}}}, "in_rev-vdW-DF2": {"apart": {"CHCHCCHC*": "C to 1 Co and 1 Si (×3); C to 1 Co", "CHCHCCC*": "C to 1 Co and 1 Si (×3); C to 1 Co", "H*": "H to 1 Co and 1 Si"}, "along_the_path": {"before": {"eV_against_the_top_on_the_structures_mesh": -1.1, "parting_C2–H3_Å": 1.1, "bonded": "C to 1 Co and 1 Si (×3); C to 1 Co"}, "top": {"eV_against_the_top_on_the_structures_mesh": 0.0, "parting_C2–H3_Å": 1.65, "bonded": "C to 1 Co and 1 Si (×3); H to 1 Si; C to 1 Co"}, "after": {"eV_against_the_top_on_the_structures_mesh": -0.39, "parting_C2–H3_Å": 2.71, "bonded": "C to 1 Co and 1 Si (×3); H to 2 Si; C to 1 Co"}}, "at_the_top": {"bonds_to_the_slab_Å": {"C1–Co(s)": [1.89], "C1–Si(s)": [1.93], "H3–Si(s)": [1.68], "C4–Si(s)": [1.9], "C4–Co(s)": [2.07], "C5–Co(s)": [2.08], "C7–Si(s)": [1.88], "C7–Co(s)": [2.06]}, "own_bonds_Å": {"C1–C2": 1.3, "C2–C4": 1.42, "C4–C5": 1.43, "C5–H6": 1.1, "C5–C7": 1.42, "C7–H8": 1.09}, "bader_charge_e": -2.75, "bader_charges_e": {"C1": -0.77, "C2": -0.18, "H3": -0.38, "C4": -0.68, "C5": -0.05, "H6": 0.06, "C7": -0.8, "H8": 0.05}, "work_function_eV": {"clean": 5.09, "with_it": 4.84}, "d_band_centre_of_the_bonded_atoms_when_clean_eV": -1.17, "largest_move_of_a_slab_atom_Å": 0.22, "wavenumbers_cm-1": "908i 240 274 294 369 390 444 460 501 565 607 667 773 809 907 981 1104 1199 1228 1257 1389 1663 3030 3051", "structure_Å": "C1 0.00 0.00 1.09; C2 1.09 0.60 1.48; H3 0.86 2.22 1.34; C4 2.50 0.49 1.36; C5 3.51 1.21 2.07; H6 3.23 1.83 2.93; C7 4.82 1.28 1.54; H8 5.52 1.97 2.01; Co(s) -1.60 -0.07 0.08; Si(s) 0.26 -1.57 0.00; Si(s) 1.50 3.02 0.01; Co(s) 3.46 1.81 0.08; Si(s) 2.97 -0.65 -0.08; Si(s) 5.38 0.20 0.11"}}, "run_times": ["a search for a fragment's poses with the learned potential PET-MAD (98 atoms): 881 s on 16 vCPUs (AMD EPYC).", "a search for a step's saddles with the learned potential PET-MAD (98 atoms): 1,099 s on 16 vCPUs (AMD EPYC).", "rev-vdW-DF2 search for a saddle and its ends in our DFT code, with the learned potential PET-MAD choosing the steps (98 atoms): 287 s on 16 vCPUs (AMD EPYC).", "rev-vdW-DF2 relaxation of a slab in our DFT code (90 atoms): 25 s on 16 vCPUs (AMD EPYC).", "rev-vdW-DF2 single point on a slab in our DFT code, with a search for lower electronic states, 3 runs (90 to 98 atoms): 28 to 221 s each on 16 vCPUs (AMD EPYC).", "r²SCAN+rVV10 single point on a slab in our DFT code, with a search for lower electronic states, 2 runs (90 to 98 atoms): 128 to 234 s each on 16 vCPUs (AMD EPYC, Intel Xeon).", "optB88-vdW single point on a slab in our DFT code, with a search for lower electronic states, 2 runs (90 to 98 atoms): 46 to 58 s each on 16 vCPUs (Intel Xeon).", "RPBE single point on a slab in our DFT code, with a search for lower electronic states, 2 runs (90 to 98 atoms): 50 to 92 s each on 16 vCPUs (Intel Xeon).", "searches for saddles and their ends with a learned potential, and not DFT (98 atoms): 27 s on one shared H100.", "rev-vdW-DF2 force constants of an adsorbate by finite differences in our DFT code, 2 runs (98 atoms): 299 to 668 s each on 16 vCPUs (AMD EPYC)."]}